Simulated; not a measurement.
{"title": "The residual resistivity of HfN (rock salt) with Cl on sites of N, 5.8 for each 100 of all its sites, which is 12% of its N sites", "composition, at.%": {"Hf": 50.0, "N": 44.2, "Cl": 5.8}, "the perfect crystal": "HfN (rock salt), Fm-3m (225)", "series": ["The residual resistivity of HfN (rock salt) with Cl on sites of N", "The residual resistivity of HfN (rock salt) with defects, about 6 for each 100 of all the crystal's sites", "The residual resistivity of nitrides with Cl on sites of N, about 6 for each 100 of all the crystal's sites"], "method": "The Kubo–Greenwood formula, summed by our own script on the levels and velocities of plane-wave PAW DFT in VASP 6.6.1, in r²SCAN, PBEsol and LDA, all on structures that PBEsol relaxed at 520 eV on 2×2×2 k-points. Each method has one self-consistent run on each cell, on 8 other inequivalent k-points, at 400 eV, with a Gaussian smearing of 0.1 eV and the PBE PAW datasets N, Cl and Hf_pv. The runs have no spin, and no moments were tried. A periodic cell conducts perfectly by itself, so each one's conductivity, as a mean over directions, was summed with an added scattering rate η of 0.1 to 0.5 eV (a Lorentzian's half width), and fitted to 1/(ρ + aη) + cη. The result is the cells' mean ρ, and the extrapolation is our own. The atoms are at rest, so it leaves out phonons, as well as grain boundaries, surfaces, spin–orbit coupling and localisation beyond the cell.", "structures found by": "Three supercells of different shapes each had 104 Hf and 104 N sites. In each, 12 random N atoms were replaced by Cl. Each cell was shaken and relaxed on the learned potential PET-MAD, and PBEsol then relaxed its atoms and its cell. The disorder is frozen in, and wasn't annealed. We didn't calculate whether the crystal would hold so much, or would hold it in this form, so a real film may instead have other defects, clusters or a second phase.", "our tests": "We compared about 680 of our results with about 3 defects for each 100 sites, in PBEsol, with the dilute limit by another method and program, which they needn't match exactly. In hosts with ample carriers, about 530 defects with no spin gave a median of 0.99 times that limit, with four fifths between 0.78 and 1.22 times, and all between 0.3 and 2.5. Another 70 weak scatterers, whose limit is under 5 µΩ·cm, gave 0.8 to 2.3 times, and 34 that were run with spin 0.2 to 1.9. In semimetals and other hosts with few carriers, 46 gave 0.1 to 3.3 times. That leaves out the cases that we call unresolved and ten whose guests lay in another place, and no larger amount was compared. The functionals share these errors, so their spread is no bound on them.", "lab check": "This method narrowly passed its lab check on crystals. r²SCAN (or PBEsol, for three with moments) was off by a factor of 1.32 on average, where our limit for passing is 1.35, against the measured residual resistivities of 21 crystals with 2 to 26% of vacancies or solutes. It gave 0.6 to 1.3 times the measured value, but 3.5 times for one nitride whose perfect crystal is unstable. It put in the right order all ten pairs that differ only in amount, and whose measured values differ by over 20%. None had interstitials or exchanged atoms, and none was of NiAl, TiN, Ru, Mo, Rh or Ir.", "results": {"r²SCAN": {"the residual resistivity, in µΩ·cm": 35.1, "the same from each cell alone, µΩ·cm": [32.3, 40.0, 33.1], "the same from η of 0.2 to 0.6 eV, µΩ·cm": 37.6, "the same for the perfect crystal, which should give zero, µΩ·cm": 0.1, "states at the Fermi level, per eV and atom": 0.32, "the perfect crystal's states there": 0.28}, "PBEsol": {"the residual resistivity, in µΩ·cm": 32.8, "the same from each cell alone, µΩ·cm": [29.7, 37.8, 31.1], "the same from η of 0.2 to 0.6 eV, µΩ·cm": 35.1, "the same for the perfect crystal, which should give zero, µΩ·cm": 0.1, "states at the Fermi level, per eV and atom": 0.33, "the perfect crystal's states there": 0.29}, "LDA": {"the residual resistivity, in µΩ·cm": 32.9, "the same from each cell alone, µΩ·cm": [29.8, 37.7, 31.1], "the same from η of 0.2 to 0.6 eV, µΩ·cm": 35.2, "the same for the perfect crystal, which should give zero, µΩ·cm": 0.1, "states at the Fermi level, per eV and atom": 0.33, "the perfect crystal's states there": 0.29}}, "the methods' range, as % of their mean": 7, "the resistivity over the number of defects for each 100 of all the sites, µΩ·cm": {"r²SCAN": 6.1, "PBEsol": 5.7, "LDA": 5.7}, "each element's rough share of the states at the Fermi level within the atoms' spheres, in r²SCAN, %": {"Hf": 84, "N": 15, "Cl": 1}, "the relaxed cells, in PBEsol": {"density, g/cm³": 13.6, "the perfect crystal's density, g/cm³": 14.1, "swelling over the perfect crystal with as many sites, % by volume (unsure by 0.5 points or more)": 5.4, "the largest principal strain of any cell against the perfect crystal, at equal volumes, % (unsure by up to 2 points)": 0.6, "rms move of the atoms from their sites, Å": 0.16, "shortest and typical distance from an atom of the first element to the nearest of the second, Å": {"Cl–Cl": [2.82, 3.03], "Cl–N": [2.93, 3.11], "Cl–Hf": [2.36, 2.43], "N–N": [3.02, 3.14], "N–Hf": [2.06, 2.18], "Hf–Hf": [2.74, 3.03]}}, "the first cell": {"vectors, Å": [[6.855, -9.144, 6.847], [-11.417, -6.857, -0.006], [4.567, -6.869, -11.424]], "atoms, Å": [["N", -2.31, -18.33, -4.53], ["N", -2.3, -9.12, -9.14], ["N", 9.09, -13.7, -2.16], ["N", 0.01, -18.27, -2.3], ["N", 2.27, -11.43, -6.84], ["N", 4.52, -9.22, -6.83], ["N", -4.57, -13.71, -6.86], ["N", -0.03, -15.93, -4.59], ["N", 2.27, -13.72, -4.56], ["N", 4.56, -11.44, -4.55], ["N", -4.58, -15.99, -4.58], ["N", 2.21, -16.0, -2.29], ["N", 4.53, -13.72, -2.28], ["N", 6.85, -11.36, -2.28], ["N", -2.27, -16.01, -2.24], ["N", -4.57, -9.14, -6.87], ["N", 4.57, -16.0, -0.04], ["N", 6.78, -13.71, 0.01], ["N", -2.27, -18.31, -0.01], ["N", -2.21, -11.29, -6.87], ["N", 0.0, -9.13, -6.87], ["N", 2.28, -6.87, -6.89], ["N", -2.29, -13.73, -4.59], ["N", 0.0, -11.44, -4.63], ["N", 2.29, -9.16, -4.58], ["N", 4.59, -6.87, -4.57], ["N", -4.58, -11.45, -4.61], ["N", -0.01, -13.74, -2.32], ["N", 2.26, -11.52, -2.28], ["N", 4.59, -9.14, -2.29], ["N", -4.49, -13.76, -2.32], ["N", 0.01, -16.02, -0.03], ["N", 2.28, -13.71, -0.01], ["N", 4.67, -11.44, -0.08], ["N", -4.52, -16.01, -0.03], ["N", -4.59, -6.88, -4.7], ["N", 4.57, -13.69, 2.23], ["N", 6.89, -11.44, 2.27], ["N", -2.27, -16.03, 2.23], ["N", -2.31, -9.15, -4.62], ["N", 0.0, -6.88, -4.62], ["N", 2.29, -4.58, -4.56], ["N", -6.84, -9.18, -4.6], ["N", -2.28, -11.57, -2.3], ["N", 0.02, -9.15, -2.48], ["N", -6.86, -11.46, -2.2], ["N", -2.25, -13.75, -0.04], ["N", 2.3, -9.14, 0.0], ["N", 4.74, -6.87, -0.05], ["N", -4.6, -11.54, -0.03], ["N", 0.02, -13.82, 2.26], ["N", 2.29, -11.44, 2.26], ["N", 4.72, -9.16, 2.24], ["N", -4.5, -13.73, 2.14], ["N", -6.96, -6.88, -2.29], ["N", 2.28, -13.73, 4.56], ["N", -4.5, -15.96, 4.53], ["N", -4.6, -9.17, -2.32], ["N", 0.03, -4.52, -2.29], ["N", -9.08, -9.07, -2.29], ["N", -2.33, -9.18, -0.01], ["N", 2.3, -4.58, 0.04], ["N", -6.84, -9.14, -0.06], ["N", -2.25, -11.44, 2.26], ["N", 2.29, -6.87, 2.4], ["N", -6.83, -11.44, 2.26], ["N", -2.2, -13.73, 4.55], ["N", -0.09, -11.43, 4.67], ["N", 2.26, -9.15, 4.47], ["N", 0.03, -18.34, -6.85], ["N", -6.82, -4.57, 0.0], ["N", 6.86, -18.22, -4.58], ["N", 9.12, -15.97, -4.51], ["N", -2.3, -4.53, 0.03], ["N", -0.01, -2.26, -0.01], ["N", -9.2, -6.84, -0.01], ["N", -4.64, -9.11, 2.24], ["N", -2.3, -6.88, 2.43], ["N", 0.02, -4.48, 2.31], ["N", -4.55, -16.0, -9.13], ["N", 2.33, -16.01, -6.85], ["N", 4.5, -13.7, -6.78], ["N", 6.82, -11.45, -6.83], ["N", 2.26, -18.28, -4.58], ["N", 4.55, -16.01, -4.51], ["N", 6.73, -13.72, -4.54], ["N", -2.3, -13.71, -9.14], ["N", 0.0, -11.51, -9.15], ["N", 2.26, -9.13, -9.05], ["N", -6.75, -13.74, -9.13], ["N", -4.53, -11.42, -9.14], ["N", 0.0, -13.71, -6.79], ["Cl", 6.85, -16.01, -2.33], ["Cl", -6.86, -11.44, -6.78], ["Cl", 2.27, -6.88, -2.19], ["Cl", 0.05, -11.44, 0.06], ["Cl", 4.54, -11.54, 4.6], ["Cl", -2.54, -7.09, -2.11], ["Cl", 0.28, -6.77, -0.08], ["Cl", 0.05, -9.18, 2.18], ["Cl", 4.64, -6.79, 4.7], ["Cl", -0.13, -20.54, -4.77], ["Cl", -4.54, -6.87, -0.07], ["Cl", -2.27, -15.78, -6.86], ["Hf", 6.66, -13.72, -6.86], ["Hf", 2.41, -20.56, -4.54], ["Hf", 4.55, -18.28, -4.55], ["Hf", 6.87, -16.02, -4.82], ["Hf", 8.84, -13.74, -4.26], ["Hf", -0.04, -13.7, -8.92], ["Hf", 2.28, -11.44, -9.11], ["Hf", 4.59, -9.16, -9.12], ["Hf", -2.26, -18.15, -6.86], ["Hf", 0.18, -16.06, -6.86], ["Hf", 2.28, -13.71, -6.83], ["Hf", 4.54, -11.42, -6.8], ["Hf", -0.03, -18.06, -4.56], ["Hf", 2.26, -16.0, -4.57], ["Hf", 4.55, -13.73, -4.53], ["Hf", 6.84, -11.41, -4.58], ["Hf", 0.04, -20.57, -2.35], ["Hf", 2.27, -18.31, -2.3], ["Hf", 4.33, -16.0, -2.31], ["Hf", 6.78, -13.48, -2.26], ["Hf", -4.56, -13.7, -9.1], ["Hf", -2.28, -11.42, -9.17], ["Hf", -0.03, -9.37, -9.12], ["Hf", 2.54, -6.82, -9.08], ["Hf", -4.72, -16.06, -6.85], ["Hf", -2.3, -13.41, -6.85], ["Hf", 0.0, -11.4, -6.85], ["Hf", 2.27, -9.15, -6.86], ["Hf", 4.58, -7.08, -6.83], ["Hf", -2.32, -16.05, -4.39], ["Hf", -0.02, -13.74, -4.59], ["Hf", 2.29, -11.44, -4.58], ["Hf", 4.57, -9.15, -4.53], ["Hf", -2.25, -18.29, -2.27], ["Hf", 0.01, -16.01, -2.32], ["Hf", 2.26, -13.69, -2.29], ["Hf", 4.54, -11.42, -2.31], ["Hf", 0.0, -18.1, -0.04], ["Hf", 2.28, -16.01, -0.01], ["Hf", 4.58, -13.74, -0.03], ["Hf", 6.87, -11.4, 0.01], ["Hf", -4.37, -11.39, -6.89], ["Hf", -2.28, -9.13, -6.88], ["Hf", 0.0, -6.85, -6.68], ["Hf", 2.04, -4.59, -6.84], ["Hf", -4.55, -13.72, -4.63], ["Hf", -2.3, -11.44, -4.59], ["Hf", -0.01, -9.17, -4.6], ["Hf", 2.33, -6.85, -4.75], ["Hf", -4.55, -16.04, -2.32], ["Hf", -2.27, -13.72, -2.31], ["Hf", 0.0, -11.46, -2.49], ["Hf", 2.31, -9.4, -2.31], ["Hf", 4.8, -6.88, -2.33], ["Hf", -2.27, -16.03, -0.03], ["Hf", 0.0, -13.93, -0.05], ["Hf", 2.53, -11.42, 0.0], ["Hf", 4.62, -9.15, -0.05], ["Hf", -2.23, -18.32, 2.25], ["Hf", -0.02, -16.01, 2.26], ["Hf", 2.31, -13.7, 2.26], ["Hf", 4.61, -11.43, 2.09], ["Hf", -6.85, -11.46, -4.31], ["Hf", -4.59, -9.19, -4.6], ["Hf", -2.32, -6.84, -4.68], ["Hf", -0.02, -4.55, -4.54], ["Hf", -4.57, -11.47, -2.34], ["Hf", -2.3, -9.46, -2.37], ["Hf", -0.18, -6.84, -2.53], ["Hf", 2.27, -4.36, -2.27], ["Hf", -4.51, -13.75, -0.02], ["Hf", -2.46, -11.47, -0.01], ["Hf", -0.13, -9.08, -0.38], ["Hf", 2.62, -6.9, 0.32], ["Hf", -4.53, -16.03, 2.26], ["Hf", -2.23, -13.73, 2.22], ["Hf", 0.0, -11.71, 2.53], ["Hf", 2.59, -9.18, 2.3], ["Hf", 4.64, -6.86, 2.17], ["Hf", -2.27, -16.01, 4.53], ["Hf", -0.01, -13.74, 4.59], ["Hf", 2.06, -11.42, 4.53], ["Hf", 4.64, -9.16, 4.55], ["Hf", -6.86, -9.16, -2.29], ["Hf", -4.85, -6.84, -2.59], ["Hf", -2.23, -4.76, -2.32], ["Hf", 0.19, -2.22, -2.33], ["Hf", -6.84, -11.44, -0.02], ["Hf", -4.56, -9.39, -0.05], ["Hf", -2.09, -6.84, 0.3], ["Hf", -0.05, -4.36, -0.03], ["Hf", -4.56, -11.42, 2.29], ["Hf", -2.51, -9.18, 2.27], ["Hf", -0.03, -6.62, 2.44], ["Hf", 2.32, -4.55, 2.32], ["Hf", -4.3, -13.74, 4.24], ["Hf", -2.29, -11.43, 4.56], ["Hf", 4.52, -16.0, -6.67], ["Hf", -9.12, -9.13, 0.02], ["Hf", -7.06, -6.84, 0.02], ["Hf", -4.54, -4.34, -0.03], ["Hf", -2.31, -2.21, 0.26], ["Hf", 0.0, -0.16, 0.0], ["Hf", -6.83, -9.18, 2.09]]}, "run_times": ["relaxations with the learned potential PET-MAD, and not DFT, 4 runs (208 atoms): 17 to 58 s each on 4 vCPUs (AMD EPYC, Intel Xeon).", "PBEsol relaxation, in VASP, 4 runs (208 atoms): 1,002 to 5,937 s each on 32 vCPUs (AMD EPYC, Intel Xeon).", "r²SCAN single point with optical matrix elements, in VASP, 6 runs (208 atoms): 1,180 to 3,274 s each on 32 vCPUs (AMD EPYC, Intel Xeon).", "PBEsol single point with optical matrix elements, in VASP, 6 runs (208 atoms): 1,221 to 2,835 s each on 32 vCPUs (AMD EPYC, Intel Xeon).", "LDA single point with optical matrix elements, in VASP, 6 runs (208 atoms): 1,172 to 2,795 s each on 32 vCPUs (AMD EPYC, Intel Xeon)."]}